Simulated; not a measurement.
{"formula": "TbFe2Zn20", "space_group": "Fd-3m", "property": "orbital make-up of the electronic states", "method": {"name": "r²SCAN, with Löwdin's projections of the states", "program": "our DFT code", "known_error": "In our tests on 61 crystals, our DFT code and VASP agreed within 0.05 eV on a centre and 1 point on a share nine times in ten, but another choice of orbitals often changes a share by 10 to 60% of itself, and typically moves a centre by 0.1 eV, or by 0.3 for an early metal's d and 0.7 for a metal's p."}, "notes": ["Our DFT code projects the states on free atoms' orbitals, made orthogonal by Löwdin's method, and our own script averages over energy, so counts and shares are approximate.", "A shell's centre is the mean energy of the middle 80% of its filled states, over all its element's atoms, and its marks are the means around their 10% and 90% points. Its count includes its share of the bonds, so a formally empty shell has one too.", "In our tests against measurement (in arXiv:1505.05245 and arXiv:2007.11150), r²SCAN put the d states of Zn and Cd 1.6 to 3.2 eV too high.", "Energies are from the Fermi level, and states are counted down to −12 eV, or −17 for Tb 5d and Zn 3d. A shell may have gaps between its marks, so its centre is a mean and needn't be a level. Weight in a distant band can pull a mark far out, and the centre too.", "Densities of states are of both spins, and are converged to about 5%, except beside narrow peaks and in dips. Those at the Fermi level are averaged over about 0.1 eV, so beside a steep edge they take in its tail.", "The d shell of Tb is wide enough to take in part of the neighbours' states, so its weight in the filled states and at the Fermi level can be too high.", "The remaining notes are on the crystal's structure and ground state.", "Tb is calculated as trivalent, with its 4f electrons held in the core, so their moment and levels are left out. Its PAW file is pslibrary's, regenerated with an added f projector that was set by agreement with VASP.", "r²SCAN puts the magnetic metals Cr, Fe and Co too low in energy beside many of their compounds, so one that has been made can seem unstable, most of all where that element is among its competing phases.", "r²SCAN can give a metal moments that are too large, or that the real one lacks, and can choose the wrong order."], "caution": "Some of these results are doubtful; see the notes after them.", "structure": {"origin_choice": 2, "cell": {"a": 13.91}, "sites": [["Tb", "8a", 0.125, 0.125, 0.125], ["Fe", "16d", 0.5, 0.5, 0.5], ["Zn", "16c", 0, 0, 0], ["Zn", "48f", 0.4894, 0.125, 0.125], ["Zn", "96g", 0.0588, 0.0588, 0.3266]], "relaxed_in": "r²SCAN", "starting_structure": "a calculated one from the Materials Project"}, "values": {"filled_shells": {"Tb 5d": {"electrons_per_atom": 3.6, "centre_eV": -1.84, "lower_mark_eV": -6.2, "upper_mark_eV": -0.3}, "Fe 3d": {"electrons_per_atom": 7.2, "centre_eV": -1.83, "lower_mark_eV": -3.7, "upper_mark_eV": -0.5}, "Zn 3d": {"electrons_per_atom": 10.0, "centre_eV": -7.5, "lower_mark_eV": -8.2, "upper_mark_eV": -7.0}}, "states_at_the_fermi_level_per_eV_per_atom": 0.27, "mean_states_per_eV_per_atom_in_ranges_from_the_fermi_level": {"−1.5 to 0 eV": 0.46, "−0.3 to 0 eV": 0.36, "0 to 0.3 eV": 0.26, "0 to 1.5 eV": 0.26}, "shares_at_the_fermi_level_percent": {"Fe 3d": 30, "Tb 5d": 10, "Zn 3d": 2, "the rest": 58}, "states_at_the_fermi_level_per_eV_per_atom_of_its_element": {"Tb 5d": 0.61, "Fe 3d": 0.96, "Zn 3d": 0.007}}, "ground_state": {"method": "r²SCAN", "program": "our DFT code", "energy_above_hull_meV_per_atom": 23, "magnetic_order_without_4f_moments": "ferromagnetic", "kind_of_order_is_decided_in_this_method": false}, "notes_on_the_results": {"notes": ["Within 1.5 eV of the Fermi level the density of states, per eV and atom and averaged over about 0.1 eV, is highest (0.66) at −0.65 eV. It stays above half of that from −1.38 to −0.12 eV. Within 1.5 eV of the Fermi level it is lowest (0.22) at +1.00 eV.", "The rest of the states lies in shells that aren't named, such as most elements' outer s, or in no orbital, as between the atoms. At the Fermi level it is so large that the named shells are a poor description. Most metals' empty p shells aren't projected on, so their neighbours' counts and shares take in part of that weight.", "The remaining notes are on the crystal's structure and ground state.", "The magnetic order is undecided, since the lowest states are too close to rank with confidence."]}, "run_times": {"this_property": ["Our DFT code, r²SCAN single point with density of states (46 atoms, 5×5×5 k-mesh, 8×8×8 k-mesh for the density of states, spin-polarised): 4.0 min on 16 vCPUs (Intel Xeon)."]}}